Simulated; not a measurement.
{"what": "The passage of one Al atom through monolayer InSe with one Se vacancy in the upper face.", "series": ["Metals through monolayer InSe with one Se vacancy in the upper face (the metal changes)", "Al through openings in monolayer InSe (the opening changes)", "Al through sheets with one chalcogen vacancy in the upper face (the sheet changes)"], "method": "Plane-wave PAW DFT in our DFT code, with a smooth cutoff about 450 eV, Gaussian smearing of 0.01 eV, a dipole correction and a search for lower electronic states at each minimum and top. Structures, and every value that names no other method, are from r²SCAN+rVV10 on Γ alone, at its own lattice constant. The values of HSE06+rVV10, rev-vdW-DF2, RPBE are single points at those structures, and not their own minima or saddles. HSE06's rVV10 has our DFT code's own fitted damping. RPBE has no dispersion. Each value under energies includes the change that r²SCAN+rVV10 gave on a Γ-centred 3×3 k-mesh. The periodic cell is neutral, with one guest, and the sheet free-standing, with no substrate, metal film or field. Energies are static, with no zero-point or thermal terms, and with collinear spin and no spin–orbit coupling.", "search": "The learned potential PET-MAD-S 1.6 proposed the structures: it dropped the atom on up to ten spots of each face (or of one, where they're alike) and put it at 16 random places in the sheet, all within 2.9 Å of the defect's middle, and relaxed 6 ways through, of which 1 had its minima relaxed in DFT. The minima and tops given here were then relaxed in r²SCAN+rVV10, with every atom free and the cell fixed, the tops by a climbing elastic band. The atom was also dropped into the widest channel in r²SCAN+rVV10 itself. The path is the lowest over all those hops, which may be joined through copies by symmetry. Hops that looked far lower than the highest weren't climbed. No path was tried on which the atom stays behind in place of one of the sheet's, so a lower route may exist.", "lab_check": "The barriers are unchecked, as we found no measured one for a metal's passage through a known opening. Against related measurements, mostly on supported sheets or bulk crystals, r²SCAN+rVV10 missed two of our marks. Taking a top under the free atom's energy plus 0.3 eV as passable, it gave 4 of 5 reported outcomes (3 of them inferred with DFT's help), but not the only one that was blocked, Au at bilayer silica. For K on graphene it gave a binding 46% (0.46 eV) stronger, and a height just over 7% lower, than those on graphite, against marks of 25% and 7%. It met our marks on 6 bond lengths in graphene's holes (1.2% off on average; 4 are EXAFS fits of N-doped carbon powders) and on adatoms' sites and magnetism (5 of 6 right, but not Co's site).", "known_errors": "The search can miss a lower path or minimum. A second one, with other random starts and twice the effort, moved 5 of 58 random cases' barriers by over 0.1 eV: one down by 0.4 eV (53%), and four up by 8 to 14%. Another learned potential led DFT to a barrier over 0.1 eV lower in 2 of 27 (by 4 to 5%), and to such a deeper minimum in 1 of 28 (by 7% of its binding). Cells about twice as large moved 10 barriers by 0.05 eV on average (1.5% of their mean, but 45% of the smallest), and their binding energies by up to 7%, though the cases that depend most on the k-mesh weren't among them. In 4 cases VASP, on the same structures, differed by up to 0.02 eV in the barrier (at most 8%) and up to 0.13 eV in the binding energy (29% of that one).", "definitions": "A minimum counts if the guest has pulled none of the sheet's atoms from its place and lies within 3.7 Å of the defect's axis, or else only where no other was found. A landing is the lowest such one that an atom dropped from that side relaxed into, which can lie within the sheet, or at which the proposed paths stopped at over 3.2 Å from the middle on that side, if the way from there has the same top. A barrier is the path's top over that landing, so it leaves out the energy to get away again afterwards. The binding energy is the free atom's and the empty sheet's, less that of the deepest minimum that counts, which needn't lie on the path. A height is over the sheet's middle plane, as that lies about the atom. The solid metal is fcc Al. An atom is out of its place if it has lost over half of its bonds or, except at a landing, if the guest has taken its site. Such exchanges weren't searched for, and can lie much deeper.", "empty_sheet": {"cell": "In32Se31", "unstrained_lattice_constant_A": 4.007, "faces_are_alike": false, "widest_straight_channel_radius_to_the_nuclei_A": 2.16, "cell_moment_muB": {"r²SCAN+rVV10": 0.0, "HSE06+rVV10": 0.0, "rev-vdW-DF2": 0.0, "RPBE": 0.0}, "highest_filled_and_lowest_empty_level_from_the_upper_vacuum_eV": {"r²SCAN+rVV10": [-5.92, -4.2], "HSE06+rVV10": [-6.11, -4.07]}, "about": "This is the lowest form that was found from starts near the plain cut. One whose atoms have hopped to other sites could be lower.", "largest_move_as_the_opening_relaxed_A": 0.35}, "free_atom_moment_muB": {"r²SCAN+rVV10": 1.0, "HSE06+rVV10": 1.0, "rev-vdW-DF2": 1.0, "RPBE": 1.0}, "outcome": "A trap lies on the path, out of which the atom has to climb about 2.1 eV in r²SCAN+rVV10, more than the barrier from above. On the way from below the atom meets a trap, out of which it has to climb about 1.8 eV in r²SCAN+rVV10, more than the barrier from that side.", "energies": {"barrier_from_above_eV": {"r²SCAN+rVV10": 0.96, "HSE06+rVV10": 1.0, "rev-vdW-DF2": 0.88, "RPBE": 0.88}, "barrier_from_below_eV": {"r²SCAN+rVV10": 0.9, "HSE06+rVV10": 0.94, "rev-vdW-DF2": 0.92, "RPBE": 0.9}, "binding_energy_eV": {"r²SCAN+rVV10": 2.66, "HSE06+rVV10": 2.72, "rev-vdW-DF2": 2.21, "RPBE": 1.72}, "top_over_the_free_atom_eV": {"r²SCAN+rVV10": -1.04, "HSE06+rVV10": -1.05, "rev-vdW-DF2": -1.06, "RPBE": -0.67}, "top_over_the_deepest_minimum_eV": {"r²SCAN+rVV10": 1.61, "HSE06+rVV10": 1.68, "rev-vdW-DF2": 1.15, "RPBE": 1.05}, "deepest_minimum_over_the_solid_metal_eV": {"r²SCAN+rVV10": 1.08}, "top_over_the_solid_metal_eV": {"r²SCAN+rVV10": 2.69}, "deepest_minimum_over_an_adatom_on_the_perfect_sheet_eV": {"r²SCAN+rVV10": -1.59, "HSE06+rVV10": -1.59, "rev-vdW-DF2": -0.78, "RPBE": -0.82}, "top_over_an_adatom_on_the_perfect_sheet_eV": {"r²SCAN+rVV10": 0.02, "HSE06+rVV10": 0.09, "rev-vdW-DF2": 0.37, "RPBE": 0.24}}, "landing_from_above": {"nearest_neighbours_A": {"Se": [2.66, 2.74]}, "guest_hirshfeld_moment_muB": 0.07, "guest_bader_charge_e": 0.73, "largest_move_of_a_sheet_atom_A": 0.44, "cell_moment_muB": {"r²SCAN+rVV10": 1.0, "HSE06+rVV10": 1.0, "rev-vdW-DF2": 1.0, "RPBE": 1.0}, "highest_filled_and_lowest_empty_level_from_the_upper_vacuum_eV": {"r²SCAN+rVV10": [-4.88, -4.42], "HSE06+rVV10": [-4.98, -4.32]}}, "landing_from_below": {"nearest_neighbours_A": {"Se": [2.7, 2.81, 2.81]}, "guest_hirshfeld_moment_muB": 0.01, "guest_bader_charge_e": 0.88, "largest_move_of_a_sheet_atom_A": 0.37, "cell_moment_muB": {"r²SCAN+rVV10": 1.0, "HSE06+rVV10": 1.0, "rev-vdW-DF2": 1.0, "RPBE": 1.0}, "highest_filled_and_lowest_empty_level_from_the_upper_vacuum_eV": {"r²SCAN+rVV10": [-4.98, -4.52], "HSE06+rVV10": [-5.08, -4.42]}}, "top_of_the_path": {"nearest_neighbours_A": {"Se": [2.38, 2.58], "In": [2.73]}, "guest_hirshfeld_moment_muB": 0.02, "guest_bader_charge_e": 1.3, "sheet_bonds_opened": ["In–Se from 2.65 to 4.25 Å"], "largest_move_of_a_sheet_atom_A": 1.07, "cell_moment_muB": {"r²SCAN+rVV10": 1.0, "HSE06+rVV10": 1.0, "rev-vdW-DF2": 1.0, "RPBE": 1.0}, "highest_filled_and_lowest_empty_level_from_the_upper_vacuum_eV": {"r²SCAN+rVV10": [-5.12, -4.73], "HSE06+rVV10": [-5.22, -4.67]}, "energy_of_bending_the_sheet_alone_eV": 3.24}, "lower_minimum_with_an_atom_of_the_sheet_out_of_its_place": {"under_the_deepest_that_counts_eV": 0.52, "from_the_axis_A": 2.48, "nearest_neighbours_A": {"Se": [2.41, 2.41, 2.44], "In": [2.7]}, "sheet_bonds_opened": ["In–Se from 2.65 to 4.07 Å", "In–Se from 2.68 to 4.25 Å", "In–Se from 2.68 to 4.25 Å", "In–Se from 2.65 to 4.26 Å", "In–Se from 2.65 to 4.26 Å"], "sheet_bonds_made": ["In–In from 3.41 to 2.71 Å", "In–In from 3.40 to 2.71 Å", "In–Se from 4.64 to 2.64 Å", "In–Se from 4.64 to 2.63 Å"]}, "structures": {"about": "Cartesian positions in Å, from r²SCAN+rVV10, of the guest and of 24 of the sheet's atoms about its way.", "cell": [[16.03, 0.0, 0.0], [-8.015, 13.882, 0.0], [0.0, 0.0, 19.0]], "empty": ["In -1.70 0.98 1.35", "In -1.94 1.12 -1.46", "Se 0.00 0.00 -2.88", "Se -1.94 3.34 2.62", "Se -2.00 3.47 -2.66", "In 0.00 -1.97 1.35", "In 0.00 -2.24 -1.46", "Se 1.92 -3.35 2.62", "Se 2.01 -3.47 -2.66", "In 1.70 0.98 1.35", "In 1.94 1.12 -1.46", "Se 3.86 0.01 2.62", "Se 4.01 0.00 -2.66", "In 0.00 4.62 1.38", "Se 1.94 3.34 2.62", "Se 2.00 3.47 -2.66", "In 4.00 -2.31 1.38", "In 4.02 -2.32 -1.40", "Se -3.86 0.01 2.62", "Se -4.01 0.00 -2.66", "In -4.00 -2.31 1.38", "In -4.02 -2.32 -1.40", "Se -1.92 -3.35 2.62", "Se -2.01 -3.47 -2.66"], "landing_from_above": ["Al -1.87 -1.05 3.95", "In -1.82 0.88 1.38", "In -1.98 1.15 -1.43", "Se 0.01 0.05 -2.79", "Se -1.97 3.27 2.62", "Se -2.03 3.48 -2.68", "In 0.16 -1.56 1.39", "In 0.00 -2.19 -1.35", "Se 1.91 -3.29 2.65", "Se 1.99 -3.43 -2.61", "In 1.97 0.89 1.33", "In 2.02 1.17 -1.48", "Se 4.06 0.00 2.71", "Se 4.05 -0.03 -2.71", "In 0.00 4.51 1.37", "Se 1.96 3.26 2.61", "Se 2.02 3.51 -2.73", "In 4.04 -2.32 1.44", "In 4.02 -2.30 -1.36", "Se -4.07 -0.04 2.67", "Se -4.02 0.00 -2.71", "In -4.07 -2.35 1.33", "In -4.03 -2.31 -1.45", "Se -1.89 -3.30 2.54", "Se -1.98 -3.43 -2.64"], "landing_from_below": ["Al -1.95 -1.15 -4.25", "In -1.86 0.81 1.46", "In -2.02 1.22 -1.36", "Se -0.02 0.05 -2.78", "Se -1.96 3.27 2.58", "Se -2.02 3.49 -2.73", "In 0.00 -1.63 1.51", "In 0.05 -2.20 -1.26", "Se 1.91 -3.30 2.62", "Se 1.98 -3.42 -2.63", "In 1.88 0.83 1.43", "In 2.08 1.20 -1.40", "Se 4.07 -0.02 2.69", "Se 4.03 -0.02 -2.73", "In 0.00 4.51 1.33", "Se 1.97 3.28 2.57", "Se 2.02 3.49 -2.74", "In 4.02 -2.32 1.42", "In 4.02 -2.29 -1.38", "Se -4.06 -0.02 2.73", "Se -4.02 -0.03 -2.71", "In -4.04 -2.33 1.48", "In -4.07 -2.32 -1.31", "Se -1.91 -3.32 2.63", "Se -1.99 -3.41 -2.59"], "top_of_the_path": ["Al -1.50 -0.90 -1.69", "In -1.66 1.03 1.08", "In -2.06 1.93 -1.61", "Se -0.25 0.50 -3.16", "Se -1.96 3.34 2.50", "Se -2.06 4.02 -3.12", "In 0.29 -2.08 2.05", "In 0.01 -2.92 -0.64", "Se 2.24 -3.65 3.03", "Se 1.84 -3.33 -2.54", "In 1.49 0.77 1.28", "In 1.79 1.07 -1.53", "Se 3.80 0.00 2.55", "Se 3.95 -0.03 -2.64", "In -0.03 4.59 1.25", "Se 1.88 3.23 2.44", "Se 1.99 3.48 -2.69", "In 4.01 -2.41 1.51", "In 3.93 -2.31 -1.29", "Se -3.77 0.05 2.46", "Se -3.82 -0.16 -2.53", "In -3.91 -2.38 1.51", "In -4.13 -2.55 -1.26", "Se -1.94 -3.46 2.87", "Se -2.01 -3.46 -2.61"]}, "run_times": ["relaxation with r²SCAN+rVV10 in our DFT code (4 atoms): 9 s on 8 vCPUs (AMD EPYC).", "starting structures, relaxed by the learned potential PET-MAD-S 1.6 (63 atoms): 28 s on 4 vCPUs (AMD EPYC).", "r²SCAN+rVV10 relaxations in our DFT code, with searches for lower electronic states, 28 runs (63 to 64 atoms): 47 to 409 s each on 16 vCPUs (AMD EPYC, Intel Xeon).", "a search for resting places and paths, by the learned potential PET-MAD-S 1.6 (64 atoms): 1,158 s on 8 vCPUs (AMD EPYC).", "r²SCAN+rVV10 climbing elastic band in our DFT code, with a search for lower electronic states at its top, 3 runs (64 atoms): 1,244 to 2,094 s each on 16 vCPUs (AMD EPYC).", "single points in our DFT code, with searches for lower electronic states, by r²SCAN+rVV10, rev-vdW-DF2, RPBE, 6 runs (1 to 64 atoms): 148 to 764 s each on 16 vCPUs (AMD EPYC).", "HSE06+rVV10 single point in our DFT code, started from r²SCAN+rVV10's, with searches for lower electronic states, 6 runs (1 to 64 atoms): 21 to 45 s each on one H200.", "single points in our DFT code, with searches for lower electronic states, by r²SCAN+rVV10 (63 atoms): 152 s on 16 vCPUs (AMD EPYC).", "r²SCAN+rVV10 relaxation of the solid metal in our DFT code (1 atoms): 6 s on 8 vCPUs (AMD EPYC)."]}